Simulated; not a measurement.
{"series": "Permittivity and gap: perovskite ATaO₃, as a (111) film at 0% biaxial strain", "what_changes": "A", "about": "These values are gathered from the members' own records, and the series may have further members that aren't given here. A pair of members is compared in the methods that have both. The methods disagree on it if two put it in opposite orders, each by more than any stated margin, and it's otherwise too close to tell if one is within that margin. Signs are counted likewise. A percentage is null where the mean size is within the margin. Agreement between methods doesn't show that they're right.", "quantities": [{"quantity": "1000 over the static permittivity normal to the film", "methods_and_checks": ["DFT in VASP at 0 K, in small ordered cells, from structures that the learned potential PET-MAD proposed. Each functional has its own relaxations. A ferroelectric cell's permittivity is that of one frozen domain. So a dopant or strain that makes it more polar can lower it here, and yet raise it at room temperature, by bringing the Curie point nearer. No such permittivity has a check against measurements. Of the checks against measurements that bear on such cells, r²SCAN+rVV10 passed 2 and missed 3, as the members' records say. "]}, {"quantity": "1000 over the mean static permittivity", "methods_and_checks": ["DFT in VASP at 0 K, in small ordered cells, from structures that the learned potential PET-MAD proposed. Each functional has its own relaxations. A ferroelectric cell's permittivity is that of one frozen domain. So a dopant or strain that makes it more polar can lower it here, and yet raise it at room temperature, by bringing the Curie point nearer. No such permittivity has a check against measurements. Of the checks against measurements that bear on such cells, r²SCAN+rVV10 passed 2 and missed 3, as the members' records say. "]}, {"quantity": "the permittivity between fields of ±1 MV/cm normal to the film", "methods_and_checks": ["DFT in VASP at 0 K, in small ordered cells, from structures that the learned potential PET-MAD proposed. Each functional has its own relaxations. Of the checks against measurements that bear on such cells, r²SCAN+rVV10 passed none and missed 1, as the members' records say."]}, {"quantity": "the gap, in eV", "methods_and_checks": ["DFT in VASP at 0 K, in small ordered cells, from structures that the learned potential PET-MAD proposed. Each functional has its own relaxations, but for the hybrids and any G₀W₀, which are on the r²SCAN+rVV10 structures. Of the checks against measurements that bear on such cells, HSE06 passed 1 and missed none, as the members' records say."], "agreement": {"margin": 0.02, "all methods": {"on_each_pair's_order": {"agree": 1, "disagree": 0}}, "PBEsol against r²SCAN+rVV10": {"on_each_pair's_order": {"agree": 1, "disagree": 0}, "mean_difference": -0.555, "mean_absolute_difference_as_percent_of_the_mean_size": 18.8}, "LDA against r²SCAN+rVV10": {"on_each_pair's_order": {"agree": 1, "disagree": 0}, "mean_difference": -0.51, "mean_absolute_difference_as_percent_of_the_mean_size": 17.3}, "HSE06 against r²SCAN+rVV10": {"on_each_pair's_order": {"agree": 1, "disagree": 0}, "mean_difference": 0.975, "mean_absolute_difference_as_percent_of_the_mean_size": 33.1}, "dielectric-dependent hybrid against r²SCAN+rVV10": {"on_each_pair's_order": {"agree": 1, "disagree": 0}, "mean_difference": 1.18, "mean_absolute_difference_as_percent_of_the_mean_size": 39.9}}}]}